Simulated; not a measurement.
{"material": "amorphous SiO₂/largely crystalline HfO₂ with an oxide layer of 50% Lu and 50% P", "family": "dipole layers between amorphous silica and largely crystalline hafnia", "design": {"dopant": "P", "codopant": "Lu", "share": 50}, "added_cations_1e14_per_cm2": {"Lu": 3.63, "P": 3.63}, "method": "Learned potentials made this structure. NEP89 quenched the two films, and PET-MAD relaxed them, and then, with every mass set to 25 u, melted the middle of the stack at 5000 K, held it at 3200 K for 4.5 ps, cooled it to 1400 K in 9 ps and then to 100 K, and relaxed it. r²SCAN at 500 eV (PAW, Γ point, dipole correction) then relaxed it for up to 12 steps, towards 0.12 eV/Å. Atoms tagged 0 stayed where the potentials put them, and those tagged 2 moved as one body. The undoped stacks' and crystalline oxides' values were calculated beforehand in the DFT code, with the same PAW files. A threshold shift is the vacuum step of a blank, which is the same stack with a layer of HfO₂, less this stack's. In trials with P alone, no chain of bonds joined the silica to the hafnia in 3 of 16 cells. The shift of such a cell is that of two separate faces with the oxide between them, and not of a bonded gate stack.", "check_against_measurements": "This method missed its check: for six elements, differences between mean shifts were 0.32 V off, where 0.25 was allowed and predicting no change gives 0.44. That supports a large change's direction, and not its size. The other quantities are unchecked. No measured shift was compared for Lu. No measured shift was compared for P.", "limits": "There is no silicon channel, gate metal or fixed charge, and the layer was put at the interface by hand. The potentials have no explicit long-range electrostatics. PET-MAD's energies favour large dipoles more than r²SCAN's do, so it probably exaggerates differences between layers. The slab's free faces can set its gap. The melt's height is fixed by an assumed volume for each oxide, which the added thickness mostly repeats.", "note": "This is one small glass. Its step scatters from glass to glass by 0.6 to 1.2 V, depending on the layer, so only the mean of many is a prediction. A state's shares are as the DFT code divides it among the atoms, and another division would give other shares.", "zero_of_the_shifts": "The blank only adds HfO₂ to HfO₂, which should shift nothing, yet its vacuum step lies 0.26 ± 0.05 V from that of the stack with no layer, for an unknown cause. So the zero of these shifts is unsure by about that much, and those from the blank were mostly more negative than the measured ones.", "threshold_shift_of_all_cells_V": {"mean": -0.295, "standard_error": 0.094, "cells": 126, "mean_from_the_stack_with_no_layer": -0.034}, "r2SCAN": {"vacuum_step_hafnia_less_silica_eV": -1.638, "slab_gap_eV": 3.911, "highest_filled_state_shares": {"Si": 0.04, "O": 0.94, "Hf": 0.0, "Lu": 0.02, "P": 0.0}, "lowest_empty_state_shares": {"Si": 0.0, "O": 0.39, "Hf": 0.61, "Lu": 0.0, "P": 0.0}, "threshold_shift_V": 0.245, "largest_force_left_eV_per_angstrom": 0.095, "dopants": {"Lu": {"effective_coordination_number": 5.25, "oxygen_bond_angstrom": 2.216, "share_of_its_oxygens_on_Si": 0.43, "share_of_its_oxygens_on_Hf": 0.38}, "P": {"effective_coordination_number": 3.92, "oxygen_bond_angstrom": 1.536, "share_of_its_oxygens_on_Si": 0.07, "share_of_its_oxygens_on_Hf": 0.53}}, "Si_O_Si_bridges": 44, "oxygens_on_one_Si": 8, "O_O_bonds": 0}, "structure_from_the_learned_potentials": {"cell_angstrom": [10.5, 10.5, 30.0], "elements": "Si O O O O O O O O O Si Si O Si O O O O O Si O O Si Si Si O O Si O O O O O Si Si Si Si O O O Si O Si O O Si O Si O O O O O O O Si Si O O Si O Si Si O O Si O O O O O Si Hf Hf O Hf Hf O O O Hf O Hf O O O O O O O O O O O Hf Hf O O O O O O O O O O O Hf O O O Hf O Hf Hf O Hf O O Hf O Hf Hf O O Hf O O Hf O O Hf Hf O Hf O O O Hf O Hf O O Hf O O O O Lu P Lu O Lu P O O O O O O O Lu O O O P P O", "tags": "010010000000111110100001100110100011110101010110101010110010011000011110111212122212222222211122112221121221121212111212122211122111212111121221111111111111111111111111", "positions_angstrom": [[1.001, 0.464, 6.415], [0.045, 1.153, 10.488], [0.733, 9.462, 5.789], [10.414, 1.648, 6.074], [2.924, 8.49, 12.251], [9.079, 9.995, 8.753], [3.467, 5.588, 7.628], [7.79, 6.24, 5.427], [2.524, 7.428, 5.802], [0.857, 7.606, 7.74], [3.625, 1.691, 6.879], [9.263, 5.832, 6.01], [5.374, 8.389, 12.403], [1.528, 9.061, 11.69], [6.334, 5.53, 11.605], [8.206, 4.704, 13.169], [3.64, 4.886, 12.015], [1.061, 4.887, 7.977], [6.172, 0.685, 12.189], [0.24, 6.236, 8.37], [2.949, 3.075, 7.366], [9.174, 3.035, 8.107], [0.988, 7.881, 6.138], [7.93, 5.264, 11.636], [2.275, 4.274, 11.38], [4.939, 6.402, 5.479], [7.831, 2.153, 6.049], [8.83, 5.075, 14.661], [0.234, 6.587, 9.897], [4.55, 7.909, 7.559], [4.85, 1.788, 10.297], [6.599, 3.22, 8.107], [0.977, 0.293, 8.021], [2.572, 4.368, 8.24], [6.171, 2.01, 11.313], [0.108, 10.438, 9.36], [0.072, 6.552, 11.488], [7.294, 9.038, 10.587], [10.41, 6.859, 5.418], [1.76, 0.146, 12.206], [3.802, 6.824, 6.594], [7.454, 2.362, 10.354], [9.294, 2.764, 6.483], [8.267, 4.638, 10.106], [5.089, 1.95, 6.211], [5.774, 8.508, 10.877], [2.665, 4.188, 9.812], [7.906, 3.385, 9.084], [8.899, 3.665, 15.414], [3.947, 0.714, 8.113], [5.682, 3.188, 12.319], [9.305, 6.053, 7.634], [10.438, 1.721, 13.259], [6.349, 5.993, 7.589], [1.072, 5.291, 11.837], [5.221, 4.716, 12.514], [7.565, 9.588, 9.083], [6.233, 4.165, 5.652], [0.995, 9.308, 10.15], [6.339, 5.727, 5.983], [6.504, 0.295, 8.857], [4.969, 0.499, 9.323], [0.796, 1.502, 11.942], [2.498, 0.951, 5.967], [7.126, 8.416, 8.064], [6.422, 2.822, 6.52], [9.533, 4.225, 5.758], [8.979, 6.49, 11.706], [5.553, 7.26, 9.864], [1.853, 2.756, 11.779], [4.668, 9.688, 10.282], [5.906, 7.376, 8.294], [1.948, 2.868, 20.469], [8.59, 3.041, 20.489], [10.424, 6.619, 20.585], [8.825, 6.98, 24.154], [5.38, 8.054, 20.557], [1.821, 8.234, 22.569], [3.512, 9.417, 20.913], [1.825, 0.259, 22.764], [3.574, 9.646, 23.053], [5.324, 8.234, 22.571], [2.073, 7.581, 17.072], [0.077, 5.83, 24.577], [3.574, 3.023, 24.524], [8.824, 5.507, 22.768], [0.074, 8.27, 24.526], [5.322, 2.983, 22.568], [7.07, 3.022, 24.524], [7.074, 8.272, 24.529], [3.575, 0.583, 24.578], [3.772, 6.876, 20.406], [5.52, 1.37, 18.844], [5.43, 9.401, 19.097], [3.574, 4.395, 23.053], [0.074, 9.645, 23.056], [8.491, 9.205, 18.63], [2.391, 9.041, 18.629], [0.075, 3.022, 24.522], [7.073, 0.583, 24.582], [1.825, 2.985, 22.568], [7.183, 9.416, 20.948], [0.053, 3.826, 20.77], [3.575, 5.832, 24.58], [1.636, 6.681, 18.906], [8.823, 8.234, 22.571], [5.326, 0.258, 22.764], [8.952, 7.944, 16.818], [5.312, 4.368, 18.891], [5.323, 5.509, 22.765], [10.473, 3.192, 17.782], [7.074, 9.645, 23.058], [0.746, 5.679, 16.808], [1.826, 6.979, 24.151], [5.357, 2.856, 20.348], [0.292, 8.332, 16.519], [7.154, 0.148, 19.322], [8.823, 0.258, 22.768], [4.092, 0.306, 14.598], [5.325, 1.73, 24.151], [6.985, 6.928, 20.143], [8.824, 1.73, 24.153], [5.324, 6.98, 24.154], [7.072, 5.833, 24.578], [3.758, 6.443, 17.407], [3.771, 0.068, 19.081], [9.117, 6.741, 18.439], [0.075, 0.582, 24.578], [1.825, 1.732, 24.151], [3.619, 4.089, 20.929], [0.091, 9.219, 20.826], [1.76, 8.102, 20.398], [7.073, 4.396, 23.053], [3.53, 1.617, 20.356], [0.075, 4.395, 23.052], [7.122, 1.635, 20.705], [6.966, 4.132, 20.975], [1.5, 3.856, 15.207], [8.935, 7.987, 20.297], [1.827, 5.51, 22.761], [0.051, 5.209, 18.933], [3.57, 8.273, 24.523], [8.823, 2.984, 22.569], [3.544, 5.428, 19.035], [10.428, 5.588, 14.37], [5.569, 7.862, 14.95], [8.352, 6.285, 15.646], [2.209, 6.371, 15.024], [10.445, 2.36, 15.26], [6.292, 8.485, 16.081], [4.283, 10.329, 12.526], [5.11, 5.398, 13.932], [7.057, 5.669, 18.442], [3.938, 10.143, 15.939], [6.566, 7.544, 17.268], [7.642, 9.144, 15.768], [3.159, 8.83, 15.752], [0.47, 7.94, 12.222], [9.03, 1.505, 19.025], [3.394, 0.515, 17.052], [1.029, 1.43, 19.228], [3.968, 7.123, 13.831], [10.399, 0.904, 16.93], [5.386, 9.742, 16.52], [8.622, 4.384, 19.02], [1.124, 5.315, 15.339], [10.388, 1.729, 18.2], [1.966, 4.18, 18.978]]}, "structure_after_r2SCAN": {"cell_angstrom": [10.5, 10.5, 30.0], "elements": "Si O O O O O O O O O Si Si O Si O O O O O Si O O Si Si Si O O Si O O O O O Si Si Si Si O O O Si O Si O O Si O Si O O O O O O O Si Si O O Si O Si Si O O Si O O O O O Si Hf Hf O Hf Hf O O O Hf O Hf O O O O O O O O O O O Hf Hf O O O O O O O O O O O Hf O O O Hf O Hf Hf O Hf O O Hf O Hf Hf O O Hf O O Hf O O Hf Hf O Hf O O O Hf O Hf O O Hf O O O O Lu P Lu O Lu P O O O O O O O Lu O O O P P O", "tags": "010010000000111110100001100110100011110101010110101010110010011000011110111212122212222222211122112221121221121212111212122211122111212111121221111111111111111111111111", "positions_angstrom": [[1.001, 0.464, 6.415], [0.07, 1.137, 10.413], [0.733, 9.462, 5.789], [10.414, 1.648, 6.074], [2.906, 8.384, 12.103], [9.079, 9.995, 8.753], [3.467, 5.588, 7.628], [7.79, 6.24, 5.427], [2.524, 7.428, 5.802], [0.857, 7.606, 7.74], [3.625, 1.691, 6.879], [9.263, 5.832, 6.01], [5.347, 8.333, 12.344], [1.502, 8.975, 11.617], [6.292, 5.398, 11.601], [8.13, 4.458, 13.092], [3.628, 4.841, 12.026], [1.061, 4.887, 7.977], [6.2, 0.563, 12.123], [0.24, 6.236, 8.37], [2.949, 3.075, 7.366], [9.174, 3.035, 8.107], [0.988, 7.881, 6.138], [7.894, 5.166, 11.622], [2.272, 4.225, 11.365], [4.939, 6.402, 5.479], [7.831, 2.153, 6.049], [8.752, 4.746, 14.586], [0.159, 6.56, 9.904], [4.55, 7.909, 7.559], [4.824, 1.699, 10.328], [6.599, 3.22, 8.107], [0.977, 0.293, 8.021], [2.572, 4.368, 8.24], [6.177, 1.923, 11.31], [0.099, 10.404, 9.326], [0.031, 6.485, 11.496], [7.31, 9.0, 10.572], [10.41, 6.859, 5.418], [1.789, 0.07, 12.101], [3.802, 6.824, 6.594], [7.436, 2.363, 10.356], [9.294, 2.764, 6.483], [8.267, 4.635, 10.083], [5.089, 1.95, 6.211], [5.797, 8.453, 10.841], [2.691, 4.164, 9.806], [7.906, 3.385, 9.084], [8.877, 3.323, 15.29], [3.947, 0.714, 8.113], [5.623, 3.04, 12.346], [9.305, 6.053, 7.634], [10.398, 1.557, 13.121], [6.349, 5.993, 7.589], [1.06, 5.232, 11.804], [5.206, 4.571, 12.535], [7.565, 9.588, 9.083], [6.233, 4.165, 5.652], [0.931, 9.237, 10.104], [6.339, 5.727, 5.983], [6.504, 0.295, 8.857], [4.968, 0.456, 9.302], [0.826, 1.43, 11.852], [2.498, 0.951, 5.967], [7.126, 8.416, 8.064], [6.422, 2.822, 6.52], [9.533, 4.225, 5.758], [8.951, 6.38, 11.792], [5.594, 7.185, 9.859], [1.866, 2.696, 11.739], [4.685, 9.596, 10.188], [5.906, 7.376, 8.294], [2.069, 2.465, 20.139], [8.703, 2.648, 20.152], [10.486, 6.125, 20.302], [8.941, 6.493, 23.826], [5.555, 7.584, 20.213], [1.937, 7.747, 22.242], [3.601, 8.981, 20.608], [1.94, -0.228, 22.436], [3.69, 9.159, 22.725], [5.44, 7.747, 22.244], [2.134, 7.24, 16.799], [0.193, 5.343, 24.25], [3.69, 2.536, 24.197], [8.94, 5.02, 22.44], [0.19, 7.783, 24.198], [5.438, 2.496, 22.24], [7.186, 2.535, 24.196], [7.189, 7.785, 24.201], [3.691, 0.096, 24.25], [3.931, 6.455, 20.013], [5.638, 0.99, 18.539], [5.54, 9.027, 18.853], [3.69, 3.908, 22.725], [0.19, 9.158, 22.728], [8.642, 8.856, 18.347], [2.501, 8.655, 18.329], [0.191, 2.535, 24.195], [7.189, 0.096, 24.255], [1.94, 2.498, 22.24], [7.319, 8.952, 20.633], [0.165, 3.381, 20.452], [3.691, 5.345, 24.253], [1.734, 6.305, 18.622], [8.939, 7.747, 22.244], [5.442, -0.228, 22.436], [9.032, 7.722, 16.62], [5.454, 4.01, 18.53], [5.439, 5.022, 22.437], [10.616, 2.716, 17.466], [7.19, 9.158, 22.73], [0.821, 5.318, 16.575], [1.942, 6.492, 23.824], [5.478, 2.482, 20.0], [0.357, 7.976, 16.208], [7.253, -0.244, 19.05], [8.939, -0.229, 22.441], [4.077, 0.139, 14.442], [5.441, 1.243, 23.824], [7.114, 6.48, 19.721], [8.94, 1.243, 23.825], [5.44, 6.493, 23.826], [7.188, 5.346, 24.25], [3.789, 6.056, 17.018], [3.884, -0.328, 18.823], [9.25, 6.398, 18.141], [0.191, 0.096, 24.251], [1.941, 1.245, 23.824], [3.743, 3.675, 20.59], [0.208, 8.758, 20.508], [1.905, 7.706, 20.088], [7.189, 3.909, 22.725], [3.651, 1.216, 20.069], [0.191, 3.908, 22.725], [7.238, 1.222, 20.404], [7.078, 3.699, 20.661], [1.47, 3.617, 14.826], [9.038, 7.521, 19.99], [1.943, 5.023, 22.434], [0.157, 4.823, 18.646], [3.686, 7.786, 24.196], [8.939, 2.497, 22.242], [3.671, 5.021, 18.641], [10.29, 5.383, 14.264], [5.631, 7.603, 14.745], [8.214, 5.836, 15.688], [2.133, 6.134, 14.72], [10.474, 2.062, 15.138], [6.335, 8.23, 15.87], [4.242, 10.271, 12.374], [5.091, 5.21, 13.964], [7.23, 5.278, 17.848], [3.962, 9.882, 15.728], [6.582, 7.333, 17.084], [7.695, 8.861, 15.534], [3.214, 8.551, 15.481], [0.434, 7.889, 12.206], [9.157, 1.091, 18.751], [3.387, 0.206, 16.859], [1.154, 0.986, 18.956], [3.956, 6.97, 13.656], [10.49, 0.416, 16.678], [5.419, 9.497, 16.289], [8.731, 3.99, 18.667], [1.09, 5.057, 15.067], [10.515, 1.263, 17.93], [2.074, 3.789, 18.658]]}, "run_times": ["melt and quench of 2 cells with the learned potential PET-MAD, 64 runs (168 atoms): 2,691 to 5,800 s each on 4 vCPUs (AMD EPYC, Intel Xeon).", "r²SCAN relaxation, 128 runs (168 atoms): 142 to 1,393 s each on 16 vCPUs (AMD EPYC, Intel Xeon).", "HSE06 single point, 4 runs (168 atoms): 432 to 876 s each on 16 vCPUs (AMD EPYC, Intel Xeon)."]}